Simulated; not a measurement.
{"material": "amorphous SiO₂/largely crystalline HfO₂ with an oxide layer of 75% Ta and 25% Mg", "family": "dipole layers between amorphous silica and largely crystalline hafnia", "design": {"dopant": "Mg", "codopant": "Ta", "share": 75}, "added_cations_1e14_per_cm2": {"Mg": 1.81, "Ta": 5.44}, "method": "Learned potentials made this structure. NEP89 quenched the two films, and PET-MAD relaxed them, and then, with every mass set to 25 u, melted the middle of the stack at 5000 K, held it at 3200 K for 4.5 ps, cooled it to 1400 K in 9 ps and then to 100 K, and relaxed it. r²SCAN at 500 eV (PAW, Γ point, dipole correction) then relaxed it for up to 12 steps, towards 0.12 eV/Å. Atoms tagged 0 stayed where the potentials put them, and those tagged 2 moved as one body. The undoped stacks' and crystalline oxides' values were calculated beforehand in the DFT code, with the same PAW files. A threshold shift is the vacuum step of a blank, which is the same stack with a layer of HfO₂, less this stack's.", "check_against_measurements": "This method missed its check: for six elements, differences between mean shifts were 0.32 V off, where 0.25 was allowed and predicting no change gives 0.44. That supports a large change's direction, and not its size. The other quantities are unchecked.", "limits": "There is no silicon channel, gate metal or fixed charge, and the layer was put at the interface by hand. The potentials have no explicit long-range electrostatics. PET-MAD's energies favour large dipoles more than r²SCAN's do, so it probably exaggerates differences between layers. The slab's free faces can set its gap. The melt's height is fixed by an assumed volume for each oxide, which the added thickness mostly repeats.", "note": "This is one small glass. Its step scatters from glass to glass by 0.6 to 1.2 V, depending on the layer, so only the mean of many is a prediction. A state's shares are as the DFT code divides it among the atoms, and another division would give other shares.", "zero_of_the_shifts": "The blank only adds HfO₂ to HfO₂, which should shift nothing, yet its vacuum step lies 0.26 ± 0.05 V from that of the stack with no layer, for an unknown cause. So the zero of these shifts is unsure by about that much, and those from the blank were mostly more negative than the measured ones. This layer's mean shift is negative from the blank and positive from the stack with no layer, so the calculation doesn't show which way it moves a threshold.", "threshold_shift_of_all_cells_V": {"mean": -0.148, "standard_error": 0.067, "cells": 127, "mean_from_the_stack_with_no_layer": 0.116}, "r2SCAN": {"vacuum_step_hafnia_less_silica_eV": 0.422, "slab_gap_eV": 3.615, "highest_filled_state_shares": {"Si": 0.0, "O": 0.95, "Hf": 0.05, "Ta": 0.0, "Mg": 0.0}, "lowest_empty_state_shares": {"Si": 0.12, "O": 0.54, "Hf": 0.02, "Ta": 0.29, "Mg": 0.03}, "threshold_shift_V": -1.815, "largest_force_left_eV_per_angstrom": 0.165, "dopants": {"Mg": {"effective_coordination_number": 3.34, "oxygen_bond_angstrom": 1.951, "share_of_its_oxygens_on_Si": 0.43, "share_of_its_oxygens_on_Hf": 0.43}, "Ta": {"effective_coordination_number": 4.86, "oxygen_bond_angstrom": 1.914, "share_of_its_oxygens_on_Si": 0.08, "share_of_its_oxygens_on_Hf": 0.64}}, "Si_O_Si_bridges": 45, "oxygens_on_one_Si": 6, "O_O_bonds": 0}, "structure_from_the_learned_potentials": {"cell_angstrom": [10.5, 10.5, 29.0], "elements": "Si O O O O O O O O O Si Si O Si O O O O O Si O O Si Si Si O O Si O O O O O Si Si Si Si O O O Si O Si O O Si O Si O O O O O O O Si Si O O Si O Si Si O O Si O O O O O Si Hf Hf O Hf Hf O O O Hf O Hf O O O O O O O O O O O Hf Hf O O O O O O O O O O O Hf O O O Hf O Hf Hf O Hf O O Hf O Hf Hf O O Hf O O Hf O O Hf Hf O Hf O O O Hf O Hf O O Hf O O O O O Ta Ta O O O Mg O Mg Ta O O O O O O O Ta Ta O Ta", "tags": "0100100000001111101000011001101000111101010101101010101100100110000111101112121222122222222111221122211212211212121112121222111221112121111212211111111111111111111111111", "positions_angstrom": [[1.001, 0.464, 6.097], [0.773, 9.08, 9.753], [0.733, 9.462, 5.47], [10.414, 1.648, 5.756], [2.894, 8.476, 11.382], [9.079, 9.995, 8.434], [3.467, 5.588, 7.309], [7.79, 6.24, 5.109], [2.524, 7.428, 5.484], [0.857, 7.606, 7.422], [3.625, 1.691, 6.561], [9.263, 5.832, 5.692], [0.05, 1.628, 13.034], [4.15, 9.497, 11.586], [6.439, 1.612, 12.251], [6.658, 4.066, 11.521], [7.111, 6.621, 11.56], [1.061, 4.887, 7.659], [1.116, 10.134, 12.082], [0.24, 6.236, 8.052], [2.949, 3.075, 7.047], [9.174, 3.035, 7.789], [0.988, 7.881, 5.82], [7.732, 5.188, 11.066], [2.348, 3.769, 11.043], [4.939, 6.402, 5.161], [7.831, 2.153, 5.731], [0.71, 1.157, 11.62], [0.009, 6.315, 9.632], [4.55, 7.909, 7.241], [5.198, 2.098, 9.96], [6.599, 3.22, 7.789], [0.977, 0.293, 7.703], [2.572, 4.368, 7.922], [6.469, 2.502, 10.96], [0.074, 10.354, 8.992], [0.126, 5.992, 11.197], [7.422, 8.989, 10.295], [10.41, 6.859, 5.099], [5.397, 8.427, 11.998], [3.802, 6.824, 6.276], [7.79, 2.345, 10.001], [9.294, 2.764, 6.165], [8.019, 4.862, 9.5], [5.089, 1.95, 5.893], [6.389, 7.855, 10.816], [2.788, 4.073, 9.509], [7.906, 3.385, 8.766], [1.879, 2.228, 11.255], [3.947, 0.714, 7.794], [4.032, 0.079, 12.742], [9.305, 6.053, 7.316], [10.43, 0.974, 10.191], [6.349, 5.993, 7.271], [1.174, 4.815, 11.449], [3.718, 4.403, 13.678], [7.565, 9.588, 8.765], [6.233, 4.165, 5.334], [1.176, 6.682, 15.971], [6.339, 5.727, 5.664], [6.504, 0.295, 8.539], [5.008, 0.72, 9.065], [1.304, 8.752, 11.252], [2.498, 0.951, 5.649], [7.126, 8.416, 7.746], [6.422, 2.822, 6.202], [9.533, 4.225, 5.439], [9.196, 5.443, 11.837], [5.601, 7.224, 9.562], [3.537, 4.047, 12.098], [4.506, 10.077, 10.114], [5.906, 7.376, 7.976], [8.748, 5.107, 19.459], [5.302, 2.912, 19.808], [6.623, 1.458, 19.733], [8.841, 7.065, 23.472], [5.237, 9.034, 19.429], [1.837, 8.32, 21.888], [3.727, 4.398, 20.197], [1.84, 0.345, 22.082], [3.59, 9.732, 22.371], [5.34, 8.32, 21.89], [7.667, 7.157, 17.053], [0.093, 5.916, 23.895], [3.59, 3.109, 23.843], [8.84, 5.593, 22.086], [0.09, 8.355, 23.844], [5.338, 3.069, 21.886], [7.086, 3.108, 23.842], [7.089, 8.358, 23.847], [3.591, 0.669, 23.896], [8.708, 3.155, 18.323], [3.45, 1.879, 19.471], [0.408, 9.405, 20.268], [3.59, 4.48, 22.371], [0.09, 9.73, 22.374], [8.768, 5.447, 17.39], [5.192, 3.571, 17.954], [0.091, 3.107, 23.841], [7.089, 0.668, 23.901], [1.84, 3.07, 21.886], [7.052, 9.362, 20.277], [4.712, 10.462, 17.976], [3.591, 5.918, 23.899], [2.104, 5.75, 18.624], [8.839, 8.32, 21.89], [5.342, 0.344, 22.082], [1.78, 0.311, 19.598], [7.203, 3.62, 15.815], [5.339, 5.594, 22.083], [9.148, 0.088, 19.054], [7.09, 9.73, 22.376], [2.61, 3.49, 17.623], [1.842, 7.065, 23.47], [5.704, 4.892, 15.725], [0.06, 4.444, 20.237], [5.246, 1.274, 13.824], [8.839, 0.344, 22.087], [2.018, 1.822, 15.37], [5.341, 1.815, 23.47], [6.929, 6.383, 14.978], [8.84, 1.816, 23.471], [5.34, 7.065, 23.472], [7.088, 5.919, 23.896], [6.469, 8.711, 17.648], [3.403, 1.624, 17.303], [3.442, 9.679, 20.252], [0.091, 0.668, 23.897], [1.841, 1.817, 23.47], [7.813, 6.937, 19.196], [0.763, 1.938, 19.668], [1.598, 7.467, 19.745], [7.089, 4.481, 22.371], [10.254, 6.92, 19.874], [0.091, 4.481, 22.371], [3.768, 5.46, 16.475], [6.578, 0.126, 14.593], [6.993, 4.36, 20.209], [8.919, 8.613, 19.746], [1.843, 5.595, 22.08], [1.778, 3.587, 19.583], [3.586, 8.359, 23.842], [8.839, 3.07, 21.888], [4.233, 5.518, 18.459], [4.615, 5.721, 13.931], [0.525, 7.434, 11.867], [9.659, 1.934, 15.871], [0.512, 9.792, 15.347], [4.239, 7.316, 19.272], [9.049, 3.808, 16.262], [1.882, 4.956, 16.323], [7.27, 0.743, 17.002], [9.194, 7.581, 15.452], [4.711, 3.283, 14.363], [5.487, 7.442, 13.973], [2.295, 4.467, 14.5], [8.737, 6.235, 14.148], [0.227, 8.262, 16.47], [0.381, 4.086, 16.982], [5.051, 8.629, 15.372], [6.012, 5.978, 17.399], [9.281, 8.427, 17.694], [1.396, 8.376, 18.005], [1.941, 0.444, 17.663], [9.538, 4.63, 14.712], [8.028, 1.394, 18.53], [0.462, 1.128, 14.872], [4.508, 0.979, 15.731], [5.776, 10.041, 16.311]]}, "structure_after_r2SCAN": {"cell_angstrom": [10.5, 10.5, 29.0], "elements": "Si O O O O O O O O O Si Si O Si O O O O O Si O O Si Si Si O O Si O O O O O Si Si Si Si O O O Si O Si O O Si O Si O O O O O O O Si Si O O Si O Si Si O O Si O O O O O Si Hf Hf O Hf Hf O O O Hf O Hf O O O O O O O O O O O Hf Hf O O O O O O O O O O O Hf O O O Hf O Hf Hf O Hf O O Hf O Hf Hf O O Hf O O Hf O O Hf Hf O Hf O O O Hf O Hf O O Hf O O O O O Ta Ta O O O Mg O Mg Ta O O O O O O O Ta Ta O Ta", "tags": "0100100000001111101000011001101000111101010101101010101100100110000111101112121222122222222111221122211212211212121112121222111221112121111212211111111111111111111111111", "positions_angstrom": [[1.001, 0.464, 6.097], [0.76, 9.043, 9.719], [0.733, 9.462, 5.47], [10.414, 1.648, 5.756], [2.884, 8.404, 11.283], [9.079, 9.995, 8.434], [3.467, 5.588, 7.309], [7.79, 6.24, 5.109], [2.524, 7.428, 5.484], [0.857, 7.606, 7.422], [3.625, 1.691, 6.561], [9.263, 5.832, 5.692], [0.018, 1.552, 12.972], [4.13, 9.423, 11.512], [6.551, 1.494, 12.206], [6.68, 4.008, 11.52], [7.093, 6.579, 11.538], [1.061, 4.887, 7.659], [1.142, 10.098, 12.027], [0.24, 6.236, 8.052], [2.949, 3.075, 7.047], [9.174, 3.035, 7.789], [0.988, 7.881, 5.82], [7.717, 5.151, 11.052], [2.322, 3.708, 10.987], [4.939, 6.402, 5.161], [7.831, 2.153, 5.731], [0.692, 1.118, 11.581], [-0.007, 6.318, 9.618], [4.55, 7.909, 7.241], [5.208, 2.057, 9.978], [6.599, 3.22, 7.789], [0.977, 0.293, 7.703], [2.572, 4.368, 7.922], [6.503, 2.443, 10.963], [0.072, 10.329, 8.985], [0.131, 5.96, 11.174], [7.419, 8.961, 10.283], [10.41, 6.859, 5.099], [5.36, 8.366, 11.945], [3.802, 6.824, 6.276], [7.808, 2.328, 9.975], [9.294, 2.764, 6.165], [8.001, 4.86, 9.481], [5.089, 1.95, 5.893], [6.388, 7.824, 10.803], [2.794, 4.048, 9.474], [7.906, 3.385, 8.766], [1.853, 2.17, 11.153], [3.947, 0.714, 7.794], [3.987, 0.046, 12.617], [9.305, 6.053, 7.316], [10.393, 0.936, 10.166], [6.349, 5.993, 7.271], [1.14, 4.749, 11.377], [3.694, 4.233, 13.559], [7.565, 9.588, 8.765], [6.233, 4.165, 5.334], [1.272, 6.511, 15.767], [6.339, 5.727, 5.664], [6.504, 0.295, 8.539], [5.007, 0.699, 9.069], [1.3, 8.707, 11.216], [2.498, 0.951, 5.649], [7.126, 8.416, 7.746], [6.422, 2.822, 6.202], [9.533, 4.225, 5.439], [9.188, 5.434, 11.792], [5.604, 7.19, 9.546], [3.553, 3.957, 11.962], [4.507, 10.002, 10.044], [5.906, 7.376, 7.976], [8.721, 4.614, 19.186], [5.286, 2.379, 19.596], [6.648, 0.98, 19.426], [8.828, 6.594, 23.22], [5.229, 8.579, 19.2], [1.825, 7.848, 21.636], [3.695, 3.935, 19.952], [1.828, -0.127, 21.831], [3.577, 9.26, 22.12], [5.327, 7.848, 21.638], [7.71, 6.756, 16.849], [0.08, 5.444, 23.644], [3.577, 2.637, 23.591], [8.828, 5.121, 21.834], [0.078, 7.884, 23.593], [5.326, 2.597, 21.635], [7.073, 2.636, 23.59], [7.077, 7.886, 23.596], [3.579, 0.197, 23.644], [8.736, 2.727, 18.041], [3.396, 1.376, 19.257], [0.384, 8.942, 20.04], [3.578, 4.009, 22.12], [0.078, 9.259, 22.122], [8.743, 5.002, 17.102], [5.052, 2.972, 17.736], [0.078, 2.636, 23.589], [7.076, 0.197, 23.649], [1.828, 2.599, 21.635], [7.05, 8.898, 20.014], [4.649, 10.036, 17.771], [3.578, 5.446, 23.647], [2.174, 5.552, 18.183], [8.827, 7.848, 21.638], [5.329, -0.128, 21.83], [1.779, -0.264, 19.136], [7.103, 3.132, 15.598], [5.326, 5.123, 21.831], [9.139, -0.369, 18.775], [7.077, 9.259, 22.124], [2.426, 3.153, 17.517], [1.829, 6.593, 23.218], [5.75, 4.564, 15.469], [0.053, 3.958, 19.946], [5.322, 1.041, 13.731], [8.826, -0.128, 21.835], [2.133, 1.632, 15.103], [5.328, 1.344, 23.218], [6.933, 6.164, 14.835], [8.827, 1.344, 23.22], [5.327, 6.594, 23.22], [7.076, 5.447, 23.644], [6.421, 8.253, 17.379], [3.435, 1.424, 17.079], [3.373, 9.136, 19.976], [0.078, 0.196, 23.645], [1.829, 1.346, 23.218], [7.854, 6.472, 18.958], [0.728, 1.329, 19.479], [1.615, 7.106, 19.517], [7.076, 4.01, 22.12], [10.317, 6.466, 19.595], [0.078, 4.009, 22.119], [3.868, 4.908, 16.254], [6.429, -0.432, 14.32], [6.954, 3.872, 19.926], [8.934, 8.162, 19.526], [1.83, 5.124, 21.828], [1.726, 2.955, 19.472], [3.574, 7.887, 23.59], [8.827, 2.598, 21.636], [4.272, 5.045, 18.252], [4.653, 5.513, 13.763], [0.534, 7.395, 11.841], [9.684, 1.551, 15.721], [0.553, 9.497, 15.071], [4.332, 6.834, 19.059], [8.97, 3.408, 15.94], [1.901, 4.758, 16.231], [7.28, 0.258, 16.716], [9.262, 7.272, 15.234], [4.676, 3.061, 14.169], [5.436, 7.25, 13.898], [2.272, 4.345, 14.322], [8.725, 5.976, 13.952], [0.261, 8.013, 16.243], [0.347, 3.828, 16.403], [4.705, 8.315, 15.265], [6.069, 5.468, 17.23], [9.314, 7.98, 17.494], [1.413, 8.237, 17.851], [1.911, 0.232, 17.253], [9.226, 4.202, 14.322], [8.055, 0.946, 18.221], [0.572, 0.872, 14.725], [4.642, 0.779, 15.608], [5.674, 9.621, 16.128]]}, "run_times": ["melt and quench of 2 cells with the learned potential PET-MAD, 64 runs (169 atoms): 2,224 to 4,476 s each on 4 vCPUs (AMD EPYC, Intel Xeon).", "r²SCAN relaxation, 128 runs (169 atoms): 119 to 1,225 s each on 16 vCPUs (AMD EPYC, Intel Xeon).", "HSE06 single point, 4 runs (169 atoms): 440 to 830 s each on 16 vCPUs (AMD EPYC, Intel Xeon)."]}